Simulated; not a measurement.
{"formula": "Cm2Se2S", "space_group": "Cmcm", "property": "relaxed structure and formation energy", "method": {"name": "r²SCAN+rVV10", "program": "dft", "known_error": "On compounds of Pa to Cm in our tests, with or without rVV10, it missed over 50 measured formation enthalpies by 0.07 to 0.08 eV per atom and 147 volumes by 2.2% on average."}, "notes": ["DFT took every step of the relaxation. No distortion of lower symmetry was looked for, except any that an order of spins or orbitals brings, so the crystal may be unstable against one.", "The values with spin–orbit coupling rest on a further run, with no atom moved and the spins started along c. All the others leave it out. With Pa to Cm we haven't tested the coupling's effect on the formation energy against measurement, and it can differ much between functionals and between programs.", "The hull is built from a list of measured and predicted phases of these elements, in the same method. Most of those were relaxed by a learned potential and then loosely by DFT, which in a few left the potential's cell as it was.", "In our tests the cohesive energies of Th to Cm missed by up to 1 eV per atom.", "The density takes Cm's mass number as 247.", "A label such as Cm1 counts that element's sites, in the structure's order.", "Our list of phases has no other structure of this formula, so none was compared.", "Nearly all the compounds of Cm from which the hull is built are copies of like elements' compounds, so a missing competing phase is likelier than usual.", "Curium has no stable isotope, so this crystal is radioactive.", "r²SCAN+rVV10 can choose the wrong magnetic order, or give one to a crystal that really has none."], "caution": "Some of these results are doubtful; see the notes after them.", "values": {"formation_energy_eV_per_atom": -2.131, "energy_above_hull_meV_per_atom": 14, "cohesive_energy_eV_per_atom": 5.48, "band_gap_eV": 0.55, "gap_is_direct": false, "least_direct_gap_eV": 1.04, "density_g_per_cm3": 8.8, "volume_Å3_per_atom": 25.82, "magnetic_order": "ferrimagnetic", "kind_of_order_is_decided_in_this_method": true, "net_moment_μB_per_formula_unit": 0.0, "formation_energy_with_spin_orbit_eV_per_atom": -2.104, "band_gap_with_spin_orbit_eV": 0.48, "dimensions_of_bonding": 3, "is_polar": false, "nearest_neighbours_Å": {"Cm–S": 2.73, "Cm–Se": 2.9}, "neighbours": {"Cm1": "2 S at 2.73 Å and 4 Se at 2.90 Å [CmS₂Se₄ octahedron, angles 83 to 97°]", "Cm2": "2 S at 2.77 Å (94° apart) and 6 Se (4 at 3.07 and 2 at 3.27 Å)", "Se": "5 Cm (2 at 2.90, 2 at 3.07 and 1 at 3.27 Å)", "S": "4 Cm (2 at 2.73 and 2 at 2.77 Å)"}, "lowest_mixture_of_other_formulas": [{"formula": "Cm2Se3", "space_group": "Pnma", "share_of_atoms": 0.667, "formation_energy_eV_per_atom": -2.073, "structure_is_by_analogy": true}, {"formula": "Cm2S3", "space_group": "Pnma", "share_of_atoms": 0.333, "formation_energy_eV_per_atom": -2.291, "structure_is_by_analogy": true}], "energy_above_that_mixture_meV_per_atom": 14}, "structure": {"cell": {"a": 4.04, "b": 13.298, "c": 9.614}, "sites": [["Cm", "4a", 0, 0, 0], ["Cm", "4c", 0, 0.2612, 0.25], ["Se", "8f", 0, 0.3515, 0.5662], ["S", "4c", 0, 0.9032, 0.25]], "relaxed_in": "r²SCAN+rVV10", "before_relaxation": {"source": "a guess, made by putting other elements into another crystal's structure, with its cell estimated from like compounds, by learned potentials and a fit to DFT's volumes", "space_group": "Cmcm", "cell": {"a": 4.058, "b": 13.359, "c": 9.656}, "sites": [["Cm", "4a", 0, 0, 0], ["Cm", "4c", 0, 0.2622, 0.25], ["Se", "8f", 0, 0.3514, 0.5668], ["S", "4c", 0, 0.9031, 0.25]]}}, "notes_on_the_results": {"notes": ["Through its 4 Se and 2 S, Cm1 shares edges with 8 Cm, and corners with 6 Cm (Cm–S/Se–Cm 124 to 157°). Through its 6 Se and 2 S, Cm2 shares faces with 2 Cm, edges with 10 Cm, and corners with 4 Cm.", "The formation energy is relative to antiferromagnetic distorted double hcp Cm, trigonal Se and orthorhombic S₈.", "The relaxed crystal is itself among the listed phases, one built by analogy with a form of Sm₂Se₂S.", "Its opposed Cm moments are equal, as in an antiferromagnet, and it counts as ferrimagnetic only because no symmetry relates their sites.", "The band gap is indirect, from Γ to the zone-boundary point k = (0, 1, 0). Both edges of the gap belong to the spin of the positive moments. The least direct gap within one spin lies at a point near k = (0, 0.52, 0). Here k is in the reciprocal axes of the conventional cell.", "At its size, the gap in r²SCAN+rVV10 is typically 20 to 40% too narrow, by our tests, and can be under half the real one."]}, "run_times": {"relaxation_and_ground_state": ["r²SCAN+rVV10 single point, 4 runs (10 atoms, spin-polarised): from 61 s to 2.0 min (both of those: 96 k-points, light settings) on 4 vCPUs (Intel Xeon), summing to 5.9 min.", "r²SCAN+rVV10 single point, 11 runs (spin-polarised): from 14 s (10 atoms, 96 k-points, light settings) to 65 s (20 atoms, 48 k-points, light settings) on 16 vCPUs, summing to 6.5 min.", "r²SCAN+rVV10 relaxation (10 atoms, 80 k-points, spin-polarised, 5 steps): 86 s on 16 vCPUs (Intel Xeon).", "r²SCAN+rVV10 single point with band energies, 3 runs (10 atoms, 162 k-points, spin-polarised): from 18 s (bands at 15 k-points) to 34 s (bands at 7 k-points) on 16 vCPUs, summing to 75 s.", "r²SCAN+rVV10 single point with band energies (10 atoms, 48 k-points, bands at 15 k-points, spin-polarised): 61 s on 4 vCPUs (Intel Xeon).", "r²SCAN+rVV10+SOC single point with band energies (10 atoms, 48 k-points, bands at 15 k-points): 2.5 min on 16 vCPUs (Intel Xeon).", "Together these used 3.6 vCPU-hours."]}}